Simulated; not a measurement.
{"formula": "K2Br3F6", "space_group": "C2/c", "property": "electric field gradients and quadrupole couplings", "method": {"name": "r²SCAN", "program": "dft", "known_error": "In our tests on 74 crystals, 83 quadrupole couplings of various elements lay typically 10% from the measured ones, and within 25% four times in five, though small ones can be far off."}, "notes": ["The gradients are for atoms at rest. Vzz is the tensor's principal value of largest size. A coupling is the size of eQVzz/h, for the isotope's tabulated quadrupole moment Q (Stone, IAEA, INDC(NDS)-0833, 2021). A site's number counts its element's sites in the structure's order."], "caution": "Some of these results are doubtful; see the notes after them.", "values": {"sites": {"K": {"Vzz_1e21_V_per_m2": -1.85, "asymmetry": 0.59, "isotope": "39K", "quadrupole_coupling_size_MHz": 2.7, "highest_NQR_line_MHz": 1.43}, "Br1": {"Vzz_1e21_V_per_m2": 133, "asymmetry": 0.39, "Vzz_axis": "towards a neighbouring F", "isotope": "79Br", "quadrupole_coupling_size_MHz": 989, "highest_NQR_line_MHz": 507}, "Br2": {"Vzz_1e21_V_per_m2": 132, "asymmetry": 0.4, "Vzz_axis": "towards a neighbouring F", "isotope": "79Br", "quadrupole_coupling_size_MHz": 987, "highest_NQR_line_MHz": 506}, "F1": {"Vzz_1e21_V_per_m2": 19.7, "asymmetry": 0.09}, "F2": {"Vzz_1e21_V_per_m2": 19.9, "asymmetry": 0.08}, "F3": {"Vzz_1e21_V_per_m2": 19.8, "asymmetry": 0.18}}}, "structure": {"cell": {"a": 9.563, "b": 7.99, "c": 13.88, "beta": 106.09}, "sites": [["K", "8f", 0.0361, 0.2505, 0.4881], ["Br", "4e", 0, 0.5402, 0.25], ["Br", "8f", 0.1683, 0.0528, 0.2571], ["F", "8f", 0.0487, 0.4619, 0.895], ["F", "8f", 0.1113, -0.0037, 0.1159], ["F", "8f", 0.2211, 0.1126, 0.3976]], "relaxed_in": "r²SCAN", "starting_structure": "a calculated one from the Alexandria database"}, "ground_state": {"method": "r²SCAN", "program": "dft", "energy_above_hull_meV_per_atom": 63, "magnetic_order": "none"}, "notes_on_the_results": {"notes": ["By Löwdin's projections, Br1's p orbital along the axis of Vzz holds 0.72 electrons, and the two across it 1.85 each on average; Br2's p orbital along the axis of Vzz holds 0.72 electrons, and the two across it 1.85 each on average. These counts move charge from anions to cations, so they compare only between sites with like neighbours, and to about 0.03 electron. In our tests such counts followed large changes of a gradient, but not always those of about 10%.", "At K, F1, F2 and F3, a coarser mesh of k-points may change the gradient by up to a quarter, or by 0.04 × 10²¹ V/m² where it is small.", "The remaining notes are on the crystal's structure and ground state.", "The ground state's Fermi level lies about 0.3 eV below a gap of about 2.3 eV, with 2 holes between them for every 22 atoms.", "In our runs, under 1% of the halogen-rich crystals that began from a measured structure were metals without moments. So the real crystal may distort, split its valences or take moments, and have a gap, though HSE06 seldom opened one in such a metal's own structure."]}, "run_times": {"this_property": ["r²SCAN single point with electric field gradients, 2 runs (22 atoms): 20 s (192 k-points) and 25 s (384 k-points) on 16 vCPUs (Intel Xeon).", "r²SCAN single point (22 atoms, 180 k-points): 31 s on 16 vCPUs (Intel Xeon).", "Together these used 20 vCPU-minutes."]}}